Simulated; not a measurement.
{"formula": "KYbGeSe4", "space_group": "P2_1", "property": "orbital make-up of the electronic states", "method": {"name": "r²SCAN+rVV10, with Löwdin's projections of the states", "program": "our DFT code", "known_error": "In our tests on 61 crystals, our DFT code and VASP agreed within 0.05 eV on a centre and 1 point on a share nine times in ten, but another choice of orbitals often changes a share by 10 to 60% of itself, and typically moves a centre by 0.1 eV, or by 0.3 for an early metal's d and 0.7 for a metal's p."}, "notes": ["Our DFT code projects the states on free atoms' orbitals, made orthogonal by Löwdin's method, and our own script averages over energy, so counts and shares are approximate.", "A shell's centre is the mean energy of the middle 80% of its filled states, over all its element's atoms, and its marks are the means around their 10% and 90% points. Its count includes its share of the bonds, so a formally empty shell has one too.", "Densities of states are of both spins, and are converged to about 5%, except beside narrow peaks and in dips. Those at the Fermi level are averaged over about 0.1 eV, so beside a steep edge they take in its tail.", "The empty d shell of K isn't projected on, though those of Ca, Sr and Ba are. So the other atoms' figures take in part of that weight, and can read up to about a fifth higher than they would beside one of those three.", "The rest of the states lies in shells that aren't named, such as most elements' outer s, or in no orbital, as between the atoms. Most metals' empty p shells aren't projected on, so their neighbours' counts and shares take in part of that weight.", "The d shell of Yb is wide enough to take in part of the neighbours' states, so its weight in the filled states and at the Fermi level can be too high.", "These states are calculated without spin–orbit coupling, which would split Se 4p and Yb 4f.", "The remaining notes are on the crystal's structure and ground state.", "r²SCAN binds trivalent Yb too weakly, by about 0.6 eV for each Yb atom beyond its usual error, and divalent YbCl₂ by 0.4, in our tests against measurement. It also puts Yb's filled 4f levels too high, which narrows the gap of a compound of divalent Yb or closes it.", "r²SCAN+rVV10 can give a metal moments that are too large, or that the real one lacks, and can choose the wrong order."], "caution": "The crystal's structure or ground state is in some doubt; see the notes after the results.", "structure": {"cell": {"a": 6.743, "b": 6.885, "c": 8.793, "beta": 107.86}, "sites": [["K", "2a", 0.246, 0, 0.0584], ["Yb", "2a", 0.2368, 0.9812, 0.5563], ["Ge", "2a", 0.2201, 0.5283, 0.3233], ["Se", "2a", -0.0105, 0.7487, 0.7083], ["Se", "2a", 0.0402, 0.2699, 0.7245], ["Se", "2a", 0.422, 0.5337, 0.1516], ["Se", "2a", 0.4406, 0.5913, 0.5818]], "relaxed_in": "r²SCAN+rVV10", "starting_structure": "a guess, made by putting other elements into another crystal's structure, and relaxing or resizing it with learned potentials"}, "values": {"filled_shells": {"K 3p": {"electrons_per_atom": 6.0, "centre_eV": -13.39, "lower_mark_eV": -13.6, "upper_mark_eV": -13.2}, "Yb 5d": {"electrons_per_atom": 1.8, "centre_eV": null, "lower_mark_eV": null, "upper_mark_eV": -0.8}, "Yb 4f": {"electrons_per_atom": 13.4, "centre_eV": -1.48, "lower_mark_eV": -2.1, "upper_mark_eV": -0.8}, "Ge 4s": {"electrons_per_atom": 1.2, "centre_eV": -9.37, "lower_mark_eV": -13.9, "upper_mark_eV": -6.7}, "Ge 4p": {"electrons_per_atom": 2.3, "centre_eV": null, "lower_mark_eV": null, "upper_mark_eV": -2.3}, "Se 4p": {"electrons_per_atom": 4.6, "centre_eV": -1.93, "lower_mark_eV": -4.4, "upper_mark_eV": -0.5}}, "states_at_the_fermi_level_per_eV_per_atom": 0.41, "mean_states_per_eV_per_atom_in_ranges_from_the_fermi_level": {"−1.5 to 0 eV": 1.29, "−0.3 to 0 eV": 0.33, "0 to 0.3 eV": 0.46, "0 to 1.5 eV": 0.092}, "shares_at_the_fermi_level_percent": {"Yb 4f": 59, "Se 4p": 38, "Yb 5d": 2, "the rest": 1}, "states_at_the_fermi_level_per_eV_per_atom_of_its_element": {"Yb 5d": 0.046, "Yb 4f": 1.68, "Ge 4s": 0.004, "Ge 4p": 0.011, "Se 4p": 0.27}}, "ground_state": {"method": "r²SCAN+rVV10", "program": "our DFT code", "energy_above_hull_meV_per_atom": 16, "magnetic_order": "antiferromagnetic"}, "notes_on_the_results": {"notes": ["Part of Yb 5d lies far down, among the s bands, which pull its lower mark down to −12.8 eV, and can pull its centre too, which comes out at −4.75 eV, so neither is given as a value.", "Part of Ge 4p lies far down, among the s bands, which pull its lower mark down to −12.4 eV, and can pull its centre too, which comes out at −5.49 eV, so neither is given as a value.", "Energies are from the Fermi level, and states are counted down to −12 eV, or −17 for K 3p, Yb 5d, Ge 4s, Ge 4p and Se 4p. A shell may have gaps between its marks, so its centre is a mean and needn't be a level. Weight in a distant band can pull a mark far out, and the centre too.", "Within 1.5 eV of the Fermi level the density of states, per eV and atom and averaged over about 0.1 eV, is highest (2.89) at the lower end of that range. Within 1.5 eV of the Fermi level it is lowest (0.000) at +1.20 eV.", "The remaining notes are on the crystal's structure and ground state.", "The crystal's relaxation moved far from the starting structure.", "With an open 4f shell on Yb, the crystal may really have a gap: in our tests r²SCAN left none in NaYbS₂, to which HSE06 gave 2.2 eV."]}, "run_times": {"this_property": ["Our DFT code, r²SCAN+rVV10 single point with density of states (28 atoms, 96 k-points, 490-point k-mesh for the density of states, spin-polarised): 46 min on 16 vCPUs (Intel Xeon)."]}}